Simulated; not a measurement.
{"property": "adsorption energy", "adsorbate": "isobutene", "adsorbate_name": "isobutene", "adsorbate_formula": "C4H8", "surface": "bare Cu(111)", "series": ["Adsorption of isobutene on the metals, nitrides and oxides that meet in selective deposition, changing the surface"], "definition": "The energy of the slab with one adsorbate, less those of the relaxed clean slab and the free adsorbate, so that a negative one means binding. It has no zero-point, thermal or spin–orbit term.", "method": "Plane-wave PAW DFT, with a dipole correction and Gaussian smearing of 0.2 eV, extrapolated to none. r²SCAN+rVV10 relaxed the slabs at a cutoff of 570 eV with a shifted 2×2 mesh, and their energies are single points with a shifted 4×4 mesh. rev-vdW-DF2 and vdW-DF2 each relaxed the lowest structure and its references again, with no search of its own (so a looser form may be lower in it) and with the slab scaled to its own lattice, at 510 eV (570 for vdW-DF2). The free adsorbate is in a box, at Γ with 0.01 eV of smearing, relaxed from a conformer that the learned potential OrbMol chose. The DFT code's cutoffs are the middle of a smooth edge, and its single points have its search for lower electronic states. The slab's runs have no spin.", "slab": "The slab was cut from the bulk crystal, with 4 atomic layers. The lowest 2 are held at the bulk's places. Its cell has 64 Cu, and one adsorbate on one side, which is 1.14 per nm².", "search": "The learned potential PET-MAD with D3 and another learned potential proposed poses from 240 starts and 48 further moves. DFT took a few steps in 3 trials, and went on to relax 2. The search was for the whole molecule, and didn't look for its reactions, whose products may lie much lower. Starts were put in contact, so a barrier may lie between the gas and a structure here.", "known_errors": "Against 16 measured energies of NH₃ and small organic molecules on Cu, Ag, Au and Pt, r²SCAN+rVV10 failed our check. It missed them by 0.22 eV on average (31% of their mean), always binding too strongly, and changes between like cases by 0.22 eV (42%). The other methods' errors in the energies were 11% in rev-vdW-DF2, 34% in vdW-DF2 and 55% in RPBE (4 cases). Against the RPA on its own structures, on Cu, Ru, Mo and TiN, r²SCAN+rVV10 bound molecules more strongly by 0.42 eV on average (44%, in 38 cases), and atoms and radicals by 0.45 eV (12%, in 17). rev-vdW-DF2 did so by 21% and 13%. In 70 random cases, two searches that were at least as thorough as this one differed by over 0.05 eV in five (by up to 1.2 eV, or about 50%), and in a sixth only one of them found a minimum with the molecule whole. So a lower structure is missed in a few per cent or more. In 25 cases, 1.3 to 2 times the area moved the energy by 0.02 eV on average (1%), and 0.19 at most. On ten metallic faces two more held layers moved CO's and O's energies by 0.06 eV on average (2%), and by 0.13 at most.", "adsorption_energy_eV": {"r²SCAN+rVV10": -0.7, "rev-vdW-DF2": -0.52, "vdW-DF2": -0.4}, "agreement": "The 3 functionals agree on the sign. They span 0.30 eV, or 43% of r²SCAN+rVV10's value.", "log10_of_the_desorption_rate_per_s": {"about": "Only an estimate, which takes the binding energy for the barrier. Its prefactor of 1e16 per second is assumed, and could be off by two or three powers of ten. Each 0.1 eV of error in the energy is about another, and r²SCAN+rVV10 mostly binds too strongly, so the true rate is probably higher, and may lie outside the range. A reaction may come first.", "150 °C": {"r²SCAN+rVV10": 8, "range_over_the_functionals": [8, 11]}, "300 °C": {"r²SCAN+rVV10": 10, "range_over_the_functionals": [10, 12]}}, "in_r²SCAN+rVV10": {"geometry": {"about": "A bond here is a distance within 0.4 Å of the sum of two covalent radii, or 0.3 Å with H.", "binding": "1 of its C is bonded to 1 Cu of the surface.", "bonds_to_the_surface": {"adsorbate C (which had bonds to 1 C and 2 H) to surface Cu": {"ang": [2.35], "bond_index_ICOBI": [0.14]}}, "height_of_its_lowest_C_over_the_outermost_Cu_ang": 2.41, "its_most_changed_bonds_free_and_adsorbed_ang": {"C–C": [[1.332, 1.358], [1.497, 1.495], [1.497, 1.495]]}, "angles_free_and_adsorbed_deg": {"at its bonded C": [[117.3, 121.4, 121.4], [116.9, 120.4, 120.5]]}, "largest_move_in_the_slab_but_for_H_ang": {"Cu": 0.18}, "shortest_distance_to_its_periodic_images_ang": 5.76}, "parts_of_the_energy_eV": {"straining_the_slab": 0.09, "straining_the_adsorbate": 0.1, "between_its_periodic_images_without_the_slab": 0.0, "joining_the_two_in_those_shapes": -0.89}, "rVV10's_term_within_the_whole_eV": -0.4, "bader_charges_e": {"net_on_the_adsorbate's_atoms": 0.03, "at_its_closest_bonds_before_and_after": {"adsorbate C (which had bonds to 1 C and 2 H)": [-0.05, -0.13], "surface Cu": [-0.03, 0.1]}}, "dipole_of_the_free_adsorbate_debye": 0.64, "work_function_clean_and_covered_eV": [4.93, 3.91], "d_band_centre_of_the_clean_site_from_the_fermi_level_eV": {"Cu": -2.6}, "structure": {"about": "In Å, from the slab's nearest atom, with z along the outward normal.", "cell_ang": [[10.07, 0.0, 0.0], [-5.035, 8.721, 0.0], [0.0, 0.0, 27.0]], "adsorbate": ["C -0.64 0.37 2.23", "C 0.50 -0.29 2.59", "C 1.77 0.44 2.90", "C 0.50 -1.75 2.90", "H -1.59 -0.15 2.22", "H -0.67 1.45 2.22", "H 1.96 0.39 3.97", "H 2.63 -0.02 2.40", "H 1.72 1.49 2.60", "H -0.43 -2.24 2.60", "H 1.34 -2.26 2.40", "H 0.64 -1.89 3.97"], "nearest_atoms_of_the_slab": ["Cu 0.00 0.00 0.00", "Cu -2.53 -0.01 -0.21", "Cu -1.25 2.20 -0.21", "Cu 1.28 -2.20 -0.21", "Cu 2.54 -0.01 -0.21", "Cu 1.28 2.20 -0.21", "Cu -1.26 -2.21 -0.21", "Cu 0.01 -4.37 -0.19", "Cu 3.79 2.18 -0.19", "Cu 2.53 -4.37 -0.18", "Cu 5.04 -0.01 -0.18", "Cu 3.79 -2.19 -0.19", "Cu -3.77 -2.19 -0.18", "Cu 0.01 4.36 -0.18"]}}, "as_the_other_functionals_relaxed_it": {"rev-vdW-DF2": {"lattice_longer_by_percent": 1.3, "binding": "Its C is near enough to the surface's Cu for a long or partial bond.", "distance_from_its_C_to_Cu_ang": 2.5}, "vdW-DF2": {"lattice_longer_by_percent": 5.4, "binding": "No atom of it is within bonding distance of the surface, and it has no ordinary hydrogen bond.", "distance_from_its_C_to_Cu_ang": 3.17}}, "orbital_levels_from_the_vacuum_eV": {"about": "An empty level within 1.2 eV of the vacuum is left out.", "r²SCAN+rVV10": {"free_adsorbate": {"highest_filled": -6.09}}}, "runs_below": "They are those on the slab with its adsorbate, and any that ran out of memory. The references' had like inputs, and are left out with their warnings. The first steps were stopped after six on purpose, which the DFT code can call a failure.", "run_times": ["relaxations with a learned potential, and not DFT (76 atoms): 23 s on one shared H100.", "search for poses with the learned potential PET-MAD-S 1.6.0 and D3 (76 atoms): 1,135 s on 16 vCPUs (AMD EPYC).", "r²SCAN+rVV10 first steps from several poses in the DFT code (76 atoms): 1,221 s on 8 vCPUs (Intel Xeon).", "r²SCAN+rVV10 relaxation, 2 runs (76 atoms): 159 to 164 s each on 8 vCPUs (AMD EPYC, Intel Xeon).", "r²SCAN+rVV10 single point, 2 runs (76 atoms): 391 to 432 s each on 16 vCPUs (AMD EPYC, Intel Xeon).", "rev-vdW-DF2 relaxation (76 atoms): 650 s on 8 vCPUs (AMD EPYC).", "rev-vdW-DF2 single point (76 atoms): 91 s on 16 vCPUs (AMD EPYC).", "vdW-DF2 relaxation (76 atoms): 671 s on 8 vCPUs (AMD EPYC).", "vdW-DF2 single point (76 atoms): 125 s on 16 vCPUs (AMD EPYC)."]}